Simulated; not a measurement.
{"formula": "Ge5Si11", "space_group": "P1", "property": "point defect", "of": {"defect": "B on Ge's site", "site": ["Ge", "1a", 0, 0, 0]}, "method": {"name": "HSE06 supercell at one k-point, with the atoms held where r²SCAN left them after a search in PBEsol, and corrected for its size", "program": "VASP 6.6.1, with our DFT code for the band gap and the permittivities, and pydefect 0.10.1 for the correction", "known_error": "Only two deep acceptors' levels were checked, which were 0.06 and 0.13 eV deeper than measured."}, "notes": ["Only the nearest neighbours are listed, so longer bonds may be left out.", "A shallow level's depth isn't the hybrid's own, since the model takes its mass and permittivity from the study in r²SCAN."], "caution": "Some of these results are doubtful; see the notes after them.", "structure": {"cell": {"a": 6.746, "b": 10.303, "c": 10.304, "alpha": 81.78, "beta": 83.73, "gamma": 70.9}, "sites": [["Ge", "1a", 0, 0, 0], ["Ge", "1a", 0.0012, 0.2508, 0.2502], ["Ge", "1a", 0.0026, 0.8747, 0.3741], ["Ge", "1a", 0.3693, 0.6746, 0.7389], ["Ge", "1a", 0.3714, 0.4253, 0.4812], ["Ge", "1a", 0.3719, 0.0438, 0.6136], ["Ge", "1a", 0.4946, 0.4347, 0.6924], ["Ge", "1a", 0.5025, 0.1852, 0.4356], ["Ge", "1a", 0.8723, 0.7317, 0.5513], ["Ge", "1a", 0.8784, 0.3564, 0.674], ["Si", "1a", 0.0007, 0.6251, 0.1264], ["Si", "1a", 0.0001, 0.375, 0.8794], ["Si", "1a", 0.3711, 0.2931, 0.8656], ["Si", "1a", 0.3738, 0.547, 0.1103], ["Si", "1a", 0.3793, 0.17, 0.2312], ["Si", "1a", 0.3799, 0.7965, 0.3584], ["Si", "1a", 0.379, 0.9192, 0.9876], ["Si", "1a", 0.4967, 0.8105, 0.562], ["Si", "1a", 0.4994, 0.3132, 0.0637], ["Si", "1a", 0.4984, 0.0608, 0.8182], ["Si", "1a", 0.5018, 0.9369, 0.188], ["Si", "1a", 0.502, 0.5654, 0.3093], ["Si", "1a", 0.5016, 0.6868, 0.9424], ["Si", "1a", 0.8707, 0.2367, 0.0467], ["Si", "1a", 0.8692, 0.9836, 0.7971], ["Si", "1a", 0.8729, 0.8577, 0.1716], ["Si", "1a", 0.8732, 0.4874, 0.2966], ["Si", "1a", 0.874, 0.608, 0.9261], ["Si", "1a", 0.878, 0.1089, 0.4239], ["Si", "1a", 0.9922, 0.7503, 0.7564], ["Si", "1a", 0.9958, 0.4991, 0.4983], ["Si", "1a", 0.9956, 0.1209, 0.6269]], "relaxed_in": "r²SCAN", "starting_structure": "a calculated one from the Open Quantum Materials Database"}, "values": {"host_band_gap_eV": 1.08, "stable_charges": [0, -1], "transition_levels": [{"charges": "0/-1", "above_valence_band_eV": 0.03, "below_conduction_band_eV": 1.05, "kind": "shallow acceptor"}]}, "ground_state": {"method": "r²SCAN", "program": "our DFT code", "energy_above_hull_meV_per_atom": 7, "magnetic_order": "none"}, "notes_on_the_results": {"notes": ["Charges from +1 to −1 were calculated, in a supercell of 64 atoms whose images lie 10.3 Å apart. There, at one mean-value k-point, away from Γ, VASP relaxed eight defect structures with PBEsol, and then, with r²SCAN, the best at each charge that the defect held. A relaxation stops, often at its first step in the second functional, once it is predicted to gain under 4 meV more in the first or 8 meV in the second, and that gain is counted. One that runs out of steps may have up to 50 meV left. The size correction (after Kumagai and Oba) uses a static permittivity of 12.6 to 12.7 by axis. Of three sites it is on the one that is lowest at a charge of −1, by 0.02 and 0.16 eV in PBEsol. Its other charges were started only there, and on another site its levels may differ. Of the ten sites that Ge has, only three were calculated.", "VASP then ran HSE06 on two of the defect's structures and on the perfect cell, with the atoms held. Those are the states that were stable in r²SCAN or might become so, and the hybrid hasn't tested any other charge. The valence-band top is the perfect cell's highest level, moved by r²SCAN's step from its k-point to the true top, and the gap of 1.1 eV is HSE06's by our DFT code.", "As the Fermi level rises through the gap, the defect's charge goes from 0 to −1. (0/−1) is shallow: no deeper state of its hole was found, and a hydrogen-like model with a calculated band mass of 0.36 free-electron masses binds it by roughly 0.03 eV. No positive state was found to be stable in the gap.", "Counting from the valence-band top, the study from r²SCAN's energies, in the same gap, has (0/−1) shallow, about 0.03 eV from the valence-band top by a hydrogen-like model.", "At a charge of −1, it has 4 Si at 2.09 Å, where Ge had 4 Si at 2.41 Å.", "In HSE06 some of the charge is in a band at a charge of 0, so that state is left out.", "These further numbers aren't settled. A state at a charge of 0 isn't counted, since some of the charge is in a band. If it is counted, then by HSE06's own states, at 0 and −1, (0/−1) lies 0.11 eV above the valence-band top. The energy of so spread a hole depends on the cell. At its one k-point, the perfect crystal's highest filled level lies 0.20 eV below the valence-band top, and the hole gains up to 0.10 eV by exchange with itself.", "The remaining notes are on the crystal's structure and ground state.", "At its size, the gap in r²SCAN is typically 20 to 40% too narrow, by our tests, and can be under half the real one."]}, "run_times": {"this_property": ["Our DFT code, r²SCAN single point (32 atoms, 18 k-points): 14 s on 16 vCPUs (AMD EPYC).", "Our DFT code, HSE06 single point with band energies (32 atoms, 16 k-points, bands at 7 k-points): 7.6 min on 32 vCPUs (AMD EPYC).", "Our DFT code, r²SCAN single point with band energies (32 atoms, 32 k-points, bands at 4 k-points): 20 s on 16 vCPUs (AMD EPYC).", "Our DFT code, r²SCAN DFPT Γ-point phonons, permittivity and Born charges with their ground state (32 atoms, 40 k-points, 105-point k-mesh for the density and further k-points of its own for the field's response): 24 min on 16 vCPUs (AMD EPYC).", "pydefect, finite-size charge corrections, 8 runs: 2 to 3 s each on 4 vCPUs (AMD EPYC), summing to 18 s.", "Its runs, timed or not, include those on the perfect crystal, and the semilocal search for the defect's structures."]}}